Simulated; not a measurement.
{"formula": "MgCdSn2P4", "space_group": "I-4", "property": "Pockels effect", "method": {"name": "r²SCAN perturbation theory for χ⁽²⁾, the Raman tensors and the Born charges, and r²SCAN+rVV10 finite displacements for the vibrations at Γ, in a clamped cell at 0 K and at low optical frequency", "program": "The DFT code, with our own scripts for combining those by Veithen, Gonze and Ghosez's formula", "known_error": "In our tests on three crystals whose gaps in r²SCAN are under 1.5 eV, CdSe's r was 0.9 times the measured one, GaAs's 1.4 times, and CuCl's had the wrong sign."}, "notes": ["r is in Voigt's notation, with x, y and z along a, b and c. Symmetry gives the entries that aren't listed, and all change sign in the inverted crystal.", "Each largest value is over all polarisations of the light and directions of the field. The field's sense, which isn't given, is the one that makes r positive, and its parts' signs follow that.", "A field E changes the refractive index n by −n³rE/2.", "The values leave out spin–orbit coupling.", "The remaining notes are on the crystal's structure and ground state.", "The gap in r²SCAN+rVV10 is typically 20 to 30% too narrow, by our tests."], "caution": "Some of these results are doubtful; see the notes after them.", "values": {"largest_r_pm_per_V": 3.71, "largest_n3r_pm_per_V": 103, "largest_n3r_over_the_permittivity_along_the_field_pm_per_V": 8.79, "of_the_largest_r": {"light_polarised": "at θ = 55° from z and φ = 45° from x", "field": "at θ = 54° from z and φ = 45° from x", "electrons_part_pm_per_V": 4.21, "ions_part_pm_per_V": -0.51, "clamped_permittivity_along_the_field": 11.8, "vibrations_that_give_most": [{"frequency_cm-1": 335, "part_pm_per_V": -0.27, "kinetic_energy": "83% on P and 15% on Sn"}, {"frequency_cm-1": 348, "part_pm_per_V": -0.14, "kinetic_energy": "87% on P and 12% on Sn"}, {"frequency_cm-1": 307, "part_pm_per_V": -0.11, "kinetic_energy": "72% on P, 15% on Mg and 10% on Sn"}]}, "r_pm_per_V": {"r63": -3.25, "r41": -3.19, "r13": -0.06, "r51": -0.04}, "electrons_parts_pm_per_V": {"r63": -3.74, "r41": -3.6, "r13": -0.06, "r51": -0.05}, "ions_parts_pm_per_V": {"r63": 0.49, "r41": 0.41, "r13": 0.0, "r51": 0.01}, "refractive_indices_for_light_polarised": {"across c": 3.012, "along c": 3.067}}, "structure": {"cell": {"a": 5.9, "c": 11.491}, "sites": [["Mg", "2a", 0, 0, 0], ["Cd", "2c", 0, 0.5, 0.25], ["Sn", "2b", 0, 0, 0.5], ["Sn", "2d", 0, 0.5, 0.75], ["P", "8g", 0.2447, 0.2529, 0.6236]], "relaxed_in": "r²SCAN+rVV10", "starting_structure": "a calculated one from the Open Quantum Materials Database"}, "ground_state": {"method": "r²SCAN+rVV10", "program": "dft", "energy_above_hull_meV_per_atom": 0, "magnetic_order": "none"}, "notes_on_the_results": {"notes": ["The electrons' response keeps r²SCAN's own gap, which is about 1.4 eV on its k-mesh, though a mesh can miss the band edges. The cell is clamped, as above its acoustic resonances, so the part that a piezoelectric strain adds is left out.", "The product n³r is largest for about the same light and field as r.", "The ratio of n³r to the clamped permittivity along the field is largest for about the same light and field as r.", "The k-points, the basis and the real-space grids leave an error of up to about 6% of the largest entry of χ⁽²⁾ or of the Raman tensors. That is the program's own bound, whose part from the k-points was 2 to 25 times the true error in our tests."]}, "run_times": {"this_property": ["r²SCAN DFPT Raman tensors and χ⁽²⁾ with their ground state (8 atoms, 4×4×4 k-mesh, 640-point k-mesh for the field's response in a reduced basis): 79 min on 16 vCPUs (Intel Xeon).", "r²SCAN+rVV10 finite-difference Γ-point phonons with their ground state (8 atoms, 128 k-points): 5.4 min on 16 vCPUs (AMD EPYC).", "r²SCAN DFPT permittivity and Born charges with their ground state (8 atoms, 128 k-points, 720-point k-mesh for the field's response in a reduced basis): 6.8 min on 16 vCPUs (AMD EPYC).", "Together these used 24 vCPU-hours."]}}